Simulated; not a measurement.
{"formula": "PtIn6Ga2O8", "space_group": "Fm-3m", "property": "shifts of the vibrations at Γ with pressure", "method": {"name": "harmonic modes at Γ, from force constants by perturbation theory in r²SCAN, in cells with 2% less and more volume, with the shape and atoms relaxed", "program": "The DFT code, with our own scripts for the modes and their slopes", "known_error": "In our tests on 14 insulators without moments, half of 62 measured slopes, all under 10 cm⁻¹ per GPa, were met within 0.4, and nine in ten within 1.1."}, "notes": ["A Grüneisen parameter is −d ln ν/d ln V, and a slope is that times the frequency over the bulk modulus, both at zero pressure and 0 K.", "In our tests, two codes' Grüneisen parameters differed by up to 0.15 for lines above 170 cm⁻¹, and mostly by up to 0.4 for those from 90 to 150, and none under 90 was compared. For a line near 90 cm⁻¹ that pressure softens fast, they were −5.9 and −4.4.", "Polar modes are taken at their transverse frequencies.", "The values leave out spin–orbit coupling.", "The remaining notes are on the crystal's structure and ground state.", "The gap of an oxide of Zn, Cd, In or tetravalent Sn in r²SCAN is often half the real one.", "With spin–orbit coupling a gap in r²SCAN is usually too narrow, so it needn't be nearer the real one than the gap without."], "values": {"highest_mode_slope_cm-1_per_GPa": 5.8, "highest_mode_gruneisen_parameter": 1.34, "least_gruneisen_parameter_of_modes_from_50_cm-1": -0.1, "modes": [{"frequency_cm-1": 69, "symmetry": "T1g", "allowed_in": "neither Raman nor infrared", "gruneisen_parameter": -0.1, "slope_cm-1_per_GPa": 0.0, "kinetic_energy_and_motion": "In 95%"}, {"frequency_cm-1": 103, "symmetry": "T2u", "allowed_in": "neither Raman nor infrared", "gruneisen_parameter": 1.6, "slope_cm-1_per_GPa": 1.1, "kinetic_energy_and_motion": "In 99%"}, {"frequency_cm-1": 115, "symmetry": "T2g", "allowed_in": "Raman", "gruneisen_parameter": 0.3, "slope_cm-1_per_GPa": 0.2, "kinetic_energy_and_motion": "In 62%, Ga 32%"}, {"frequency_cm-1": 122, "symmetry": "T1u", "allowed_in": "infrared", "gruneisen_parameter": 0.2, "slope_cm-1_per_GPa": 0.2, "kinetic_energy_and_motion": "Pt 40%, In 37%, Ga 20%"}, {"frequency_cm-1": 181, "symmetry": "Eg", "allowed_in": "Raman", "gruneisen_parameter": 1.59, "slope_cm-1_per_GPa": 2.0, "kinetic_energy_and_motion": "In 98%"}, {"frequency_cm-1": 211, "symmetry": "T1u", "allowed_in": "infrared", "gruneisen_parameter": 1.43, "slope_cm-1_per_GPa": 2.1, "kinetic_energy_and_motion": "Ga 43%, In 37%"}, {"frequency_cm-1": 227, "symmetry": "T2g", "allowed_in": "Raman", "gruneisen_parameter": 1.59, "slope_cm-1_per_GPa": 2.5, "kinetic_energy_and_motion": "Ga 52%, In 37%"}, {"frequency_cm-1": 246, "symmetry": "T1u", "allowed_in": "infrared", "gruneisen_parameter": 1.92, "slope_cm-1_per_GPa": 3.3, "kinetic_energy_and_motion": "In 61%, Pt 33%"}, {"frequency_cm-1": 254, "symmetry": "A1g", "allowed_in": "Raman", "gruneisen_parameter": 1.43, "slope_cm-1_per_GPa": 2.5, "kinetic_energy_and_motion": "In 100%"}, {"frequency_cm-1": 289, "symmetry": "T1g", "allowed_in": "neither Raman nor infrared", "gruneisen_parameter": 2.18, "slope_cm-1_per_GPa": 4.4, "kinetic_energy_and_motion": "O 95%; turns GaO₄ groups"}, {"frequency_cm-1": 337, "symmetry": "Eu", "allowed_in": "neither Raman nor infrared", "gruneisen_parameter": 1.47, "slope_cm-1_per_GPa": 3.5, "kinetic_energy_and_motion": "O 100%; bends GaO₄ groups"}, {"frequency_cm-1": 357, "symmetry": "T1u", "allowed_in": "infrared", "gruneisen_parameter": 1.54, "slope_cm-1_per_GPa": 3.8, "kinetic_energy_and_motion": "O 82%; bends GaO₄ groups"}, {"frequency_cm-1": 383, "symmetry": "T2u", "allowed_in": "neither Raman nor infrared", "gruneisen_parameter": 1.69, "slope_cm-1_per_GPa": 4.5, "kinetic_energy_and_motion": "O 99%; turns GaO₄ groups"}, {"frequency_cm-1": 403, "symmetry": "T2g", "allowed_in": "Raman", "gruneisen_parameter": 1.19, "slope_cm-1_per_GPa": 3.3, "kinetic_energy_and_motion": "O 98%; bends GaO₄ groups"}, {"frequency_cm-1": 448, "symmetry": "Eg", "allowed_in": "Raman", "gruneisen_parameter": 1.39, "slope_cm-1_per_GPa": 4.3, "kinetic_energy_and_motion": "O 98%; bends GaO₄ groups"}, {"frequency_cm-1": 491, "symmetry": "T2g", "allowed_in": "Raman", "gruneisen_parameter": 1.93, "slope_cm-1_per_GPa": 6.6, "kinetic_energy_and_motion": "O 85%; stretches Ga–O antisymmetrically"}, {"frequency_cm-1": 549, "symmetry": "T1u", "allowed_in": "infrared", "gruneisen_parameter": 1.71, "slope_cm-1_per_GPa": 6.5, "kinetic_energy_and_motion": "O 90%; stretches Ga–O antisymmetrically"}, {"frequency_cm-1": 563, "symmetry": "A2u", "allowed_in": "neither Raman nor infrared", "gruneisen_parameter": 1.34, "slope_cm-1_per_GPa": 5.2, "kinetic_energy_and_motion": "O 100%; stretches Ga–O symmetrically"}, {"frequency_cm-1": 626, "symmetry": "A1g", "allowed_in": "Raman", "gruneisen_parameter": 1.34, "slope_cm-1_per_GPa": 5.8, "kinetic_energy_and_motion": "O 100%; stretches Ga–O symmetrically"}], "bulk_modulus_GPa": 144}, "structure": {"cell": {"a": 10.03}, "sites": [["Pt", "4a", 0, 0, 0], ["In", "24e", 0.2537, 0, 0], ["Ga", "8c", 0.25, 0.25, 0.25], ["O", "32f", 0.3587, 0.3587, 0.3587]], "relaxed_in": "r²SCAN", "starting_structure": "a calculated one from the Materials Project"}, "ground_state": {"method": "r²SCAN", "program": "dft", "energy_above_hull_meV_per_atom": 0, "magnetic_order": "none"}, "notes_on_the_results": {"notes": ["A separate calculation of its harmonic spectrum, by frozen waves, found no imaginary mode at its own wavevectors."]}, "run_times": {"this_property": ["r²SCAN relaxation in a fixed cell, 3 runs (17 atoms, 6×6×6 k-mesh): from 7 s (1 step) to 11 s (4 steps) on 16 vCPUs (AMD EPYC), summing to 28 s.", "r²SCAN DFPT Γ-point phonons with their ground state, 3 runs (17 atoms, 5×5×5 k-mesh): 36 to 48 s each on 16 vCPUs (AMD EPYC), summing to 2.1 min.", "Together these used 41 vCPU-minutes."]}}